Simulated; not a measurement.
{"formula": "Ba2Ca2P2O", "space_group": "I4/mmm", "property": "infrared spectrum", "method": {"name": "r²SCAN+rVV10, from the harmonic vibrations at Γ and the Born charges, with the response to a field in r²SCAN", "program": "dft", "known_error": "In our tests of r²SCAN on 200 measured infrared and Raman lines of 41 crystals, half of the frequencies were within 1.6% and nine in ten within 7%, soft ones worst, but no intensity was compared with a measurement."}, "notes": ["By symmetry, the optical modes are 2A1g + 2Eg, seen in Raman spectra alone; 3A2u + 4Eu, seen in infrared spectra alone; and B2u, seen in neither.", "Only a few kinds of bond are examined in naming a mode's motion, so it may also stretch others.", "The lines are at their harmonic, transverse frequencies. Stability away from Γ wasn't calculated. Intensities are areas, averaged over directions and for a mole of the formula as it's written. A relative one has the largest as 100, and is null where symmetry forbids the line. Brackets give the direction of the field that is absorbed. Only the main shares of the kinetic energy are given."], "caution": "The crystal's structure or ground state is in some doubt; see the notes after the results.", "values": {"infrared_active_lines": 7, "strongest_line_cm-1": 169, "its_intensity_km_per_mol": 2251, "total_intensity_km_per_mol": 4990, "highest_polar_longitudinal_frequency_cm-1": 411, "lines": [{"frequency_cm-1": 73, "symmetry": "Eg", "relative_intensity": null, "raman_active": true, "kinetic_energy": "Ba 95%"}, {"frequency_cm-1": 93, "symmetry": "Eu (⊥ c)", "relative_intensity": 9, "raman_active": false, "kinetic_energy": "Ca 48%, Ba 34%"}, {"frequency_cm-1": 105, "symmetry": "A1g", "relative_intensity": null, "raman_active": true, "kinetic_energy": "Ba 99%"}, {"frequency_cm-1": 131, "symmetry": "A2u (∥ c)", "relative_intensity": 25, "raman_active": false, "kinetic_energy": "Ba 34%, P 32%, O 20%"}, {"frequency_cm-1": 140, "symmetry": "B2u", "relative_intensity": null, "raman_active": false, "kinetic_energy": "Ca 100%"}, {"frequency_cm-1": 166, "symmetry": "Eg", "relative_intensity": null, "raman_active": true, "kinetic_energy": "P 95%"}, {"frequency_cm-1": 169, "symmetry": "Eu (⊥ c)", "relative_intensity": 100, "raman_active": false, "kinetic_energy": "P 69%, Ca 29%"}, {"frequency_cm-1": 203, "symmetry": "A2u (∥ c)", "relative_intensity": 14, "raman_active": false, "kinetic_energy": "P 53%, Ca 34%"}, {"frequency_cm-1": 239, "symmetry": "A1g", "relative_intensity": null, "raman_active": true, "kinetic_energy": "P 99%"}, {"frequency_cm-1": 250, "symmetry": "Eu (⊥ c)", "relative_intensity": 2, "raman_active": false, "kinetic_energy": "Ca 84%"}, {"frequency_cm-1": 299, "symmetry": "A2u (∥ c)", "relative_intensity": 22, "raman_active": false, "kinetic_energy": "O 64%, Ca 33%"}, {"frequency_cm-1": 371, "symmetry": "Eu (⊥ c)", "relative_intensity": 50, "raman_active": false, "kinetic_energy": "O 79%, Ca 21%", "motion": "stretches Ca–O"}]}, "structure": {"cell": {"a": 4.629, "c": 16.609}, "sites": [["Ba", "4e", 0, 0, 0.1706], ["Ca", "4c", 0, 0.5, 0], ["P", "4e", 0, 0, 0.3759], ["O", "2a", 0, 0, 0]], "relaxed_in": "r²SCAN+rVV10", "starting_structure": "a calculated one, made by putting other elements into a structure from the Materials Project or the Crystallography Open Database and relaxing it with the learned potential PET-OMat"}, "ground_state": {"method": "r²SCAN+rVV10", "program": "dft", "energy_above_hull_meV_per_atom": 0, "magnetic_order": "none"}, "notes_on_the_results": {"notes": ["The Born charges, as means over directions and each element's atoms, are 2.65 for Ba, 2.29 for Ca, −3.43 for P and −3.02 for O.", "The remaining notes are on the crystal's structure and ground state.", "At its size, the gap in r²SCAN+rVV10 is typically 20 to 40% too narrow, by our tests, and can be under half the real one."]}, "run_times": {"this_property": ["r²SCAN+rVV10 finite-difference Γ-point phonons with their ground state (7 atoms, 243 k-points): 38 s on 16 vCPUs (AMD EPYC).", "r²SCAN DFPT permittivity and Born charges with their ground state (7 atoms, 243 k-points, further k-points of its own for the field's response): 37 s on 16 vCPUs (AMD EPYC).", "Together these used 20 vCPU-minutes."]}}